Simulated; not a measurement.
{"formula": "BaSr2O3", "space_group": "Immm", "property": "Seebeck coefficient against doping and temperature", "of": {"carriers": "electrons"}, "method": {"name": "Boltzmann equation at a constant relaxation time, on HSE06's bands with spin–orbit coupling, as our own script fitted them to its levels and r²SCAN's", "program": "The DFT code and BoltzTraP2 26.3.1", "known_error": "In our only tests with gaps over 1 eV in r²SCAN, on three oxides and TiCoSb, whose gaps reach 2.2 eV, it fell short of all 14 measured coefficients, typically by a third."}, "notes": ["BoltzTraP2 interpolated the bands from 424 k-points that symmetry leaves distinct, and misses further points near the edges by about 1 meV.", "Each mass is that of one parabolic band with as many electrons and the same conductivity or Seebeck coefficient.", "The values without an axis are for grains of all orientations side by side.", "While one sign of carrier conducts, the coefficient depends on how the relaxation time changes with energy, and not on its length. The second set of values has scattering in proportion to the density of states, which in doped crystals missed measurements by more, nearly always falling short, and sometimes had the wrong sign.", "The highest power factor is sought among the dopings of 10¹⁷ to 10²¹ per cm³ that give the coefficient the carriers' own sign, and leave the Fermi level within 0.5 eV of the gap.", "Doping only moves the Fermi level in the static crystal's bands, which is crude at 10²¹ per cm³. Phonon drag and polarons are left out, and whether the crystal can be so doped or so heated isn't calculated.", "The remaining notes are on the crystal's structure and ground state.", "The gap in r²SCAN is typically 20 to 30% too narrow, by our tests."], "structure": {"cell": {"a": 3.726, "b": 5.301, "c": 11.267}, "sites": [["Ba", "2a", 0, 0, 0], ["Sr", "4i", 0, 0, 0.3316], ["O", "2d", 0.5, 0, 0.5], ["O", "4j", 0.5, 0, 0.1783]], "relaxed_in": "r²SCAN", "starting_structure": "a calculated one from the Alexandria database"}, "values": {"net_doping_per_cm3": [1e+18, 1e+19, 1e+20, 1e+21], "seebeck_coefficient_microvolt_per_K": {"300 K": [-486, -296, -136, -35], "600 K": [-598, -401, -214, -67], "900 K": [-654, -456, -263, -97]}, "seebeck_coefficient_with_scattering_by_density_of_states_microvolt_per_K": {"300 K": [-386, -200, -85, -24], "600 K": [-516, -322, -154, -49], "900 K": [-587, -391, -207, -71]}, "seebeck_coefficient_by_axis_microvolt_per_K": {"a": {"300 K": [-475, -286, -131, -37], "600 K": [-592, -395, -211, -71], "900 K": [-652, -455, -262, -100]}, "b": {"300 K": [-527, -333, -152, -39], "600 K": [-621, -423, -229, -73], "900 K": [-671, -473, -277, -102]}, "c": {"300 K": [-475, -285, -129, -25], "600 K": [-586, -389, -203, -55], "900 K": [-639, -442, -248, -84]}}, "conductivity_over_relaxation_time_1e18_per_ohm_m_s": {"300 K": [0.055, 0.55, 5.4, 50], "600 K": [0.054, 0.54, 5.3, 49], "900 K": [0.052, 0.52, 5.2, 49]}, "conductivity_over_relaxation_time_by_axis_1e18_per_ohm_m_s": {"a": {"300 K": [0.07, 0.69, 6.4, 57], "600 K": [0.063, 0.63, 6.2, 57], "900 K": [0.061, 0.61, 6.0, 57]}, "b": {"300 K": [0.035, 0.37, 4.5, 51], "600 K": [0.044, 0.45, 4.7, 51], "900 K": [0.047, 0.47, 4.8, 50]}, "c": {"300 K": [0.059, 0.59, 5.4, 41], "600 K": [0.053, 0.53, 5.1, 40], "900 K": [0.049, 0.49, 4.7, 38]}}, "fermi_level_above_the_conduction_band_bottom_eV": {"300 K": [-0.07, -0.01, 0.08, 0.32], "600 K": [-0.21, -0.09, 0.05, 0.31], "900 K": [-0.37, -0.19, 0.0, 0.3]}, "conductivity_mass_in_electron_masses": {"300 K": [0.51, 0.52, 0.52, 0.57], "600 K": [0.53, 0.53, 0.53, 0.57], "900 K": [0.54, 0.54, 0.54, 0.58]}, "seebeck_mass_in_electron_masses": {"300 K": [0.95, 0.99, 1.1, 1.2], "600 K": [1.1, 1.1, 1.2, 1.1], "900 K": [1.2, 1.2, 1.2, 1.1]}, "highest_power_factor_over_relaxation_time_1e10_W_per_m_K2_s": {"300 K": 10, "600 K": 29, "900 K": 50}, "doping_at_that_power_factor_per_cm3": {"300 K": 1e+20, "600 K": 3e+20, "900 K": 5e+20}, "seebeck_coefficient_at_that_power_factor_microvolt_per_K": {"300 K": -114, "600 K": -134, "900 K": -143}, "gap_of_these_bands_eV": 3.9}, "ground_state": {"method": "r²SCAN", "program": "dft", "energy_above_hull_meV_per_atom": 25, "magnetic_order": "none"}, "notes_on_the_results": {"notes": ["The bands are r²SCAN's, corrected by a fit to HSE06's own levels at 63 k-points. Near the edges the fit misses a point that is left out of it by about 2 meV, on average.", "The bands have a gap of 3.90 eV, against a gap of 2.92 eV in r²SCAN with spin–orbit coupling.", "Within 0.3 eV of their bottom, the conduction bands have minima at the zone-boundary point k = (0, 0, 1) (one valley) and at the zone-boundary point k = (0.5, 0, 0.5) (2 valleys, 0.05 eV higher). Here k is in the reciprocal axes of the conventional cell. Valleys with a barrier of under 15 meV between them count as one."]}, "run_times": {"this_property": ["r²SCAN+SOC single point with band energies, 3 runs (6 atoms, 72 k-points): from 11 s (bands at 65 k-points) to 18 s (bands at 252 k-points) on 16 vCPUs (AMD EPYC), summing to 42 s.", "r²SCAN+SOC single point with band energies, 3 runs (6 atoms, 72 k-points): from 10 s (bands at 15 k-points) to 13 s (bands at 13 k-points) on 4 vCPUs (AMD EPYC), summing to 34 s.", "Gaussian-process model of a hybrid's correction to the bands, 3 runs: 2 to 3 s each on 4 vCPUs, summing to 7 s.", "HSE06+SOC single point with band energies, 2 runs (6 atoms, 48 k-points, light settings): 32 s (bands at 28 k-points) and 34 s (bands at 20 k-points) on 16 vCPUs (AMD EPYC).", "BoltzTraP2, band interpolation and Boltzmann transport (6 atoms, 9 bands, 424 irreducible k-points): 7 s on 4 vCPUs (AMD EPYC).", "BoltzTraP2, band interpolation and search for valleys (6 atoms, 9 bands, 424 irreducible k-points): 6 s on 4 vCPUs (Intel Xeon).", "Together these used 32 vCPU-minutes."]}}